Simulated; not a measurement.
{"formula": "Bi2Ge2Se5", "space_group": "P-3m1", "property": "Seebeck coefficient against doping and temperature", "of": {"carriers": "holes"}, "method": {"name": "Boltzmann equation at a constant relaxation time, on HSE06's bands with spin–orbit coupling, as our own script fitted them to its levels and r²SCAN's", "program": "The DFT code and BoltzTraP2 26.3.1", "known_error": "In our tests on 16 doped crystals with gaps under 1 eV in r²SCAN, it missed 66 measured coefficients by 20 μV/K in the median, and nine in ten by under 70. Our checks add no k-points between the lines that a note describes, so a value can occasionally be off by several times what they show, above all where many bands cross near an edge, as in a supercell."}, "notes": ["Each mass is that of one parabolic band with as many holes and the same conductivity or Seebeck coefficient. Those are of the holes alone, and count the undoped crystal's own among them.", "The values without an axis are for grains of all orientations side by side.", "While one sign of carrier conducts, the coefficient depends on how the relaxation time changes with energy, and not on its length. The second set of values has scattering in proportion to the density of states, which in doped crystals missed measurements by more, nearly always falling short, and sometimes had the wrong sign.", "Doping only moves the Fermi level in the static crystal's bands, which is crude at 10²¹ per cm³. Phonon drag and polarons are left out, and whether the crystal can be so doped or so heated isn't calculated.", "The remaining notes are on the crystal's structure and ground state.", "The ground state's two gaps alone don't show whether spin–orbit coupling has inverted the bands.", "Without spin–orbit coupling, the gap in r²SCAN+rVV10 of a compound of Pb, Bi or Po can be far wider than the real one, as it is in PbTe and Bi₂Te₃.", "With spin–orbit coupling a gap in r²SCAN+rVV10 is usually too narrow, unless the bands are inverted, so it needn't be nearer the real one than the gap without."], "caution": "Some of these results are doubtful; see the notes after them.", "values": {"net_doping_per_cm3": [1e+18, 1e+19, 1e+20, 1e+21], "seebeck_coefficient_microvolt_per_K": {"300 K": [455, 280, 144, 68], "600 K": [424, 427, 250, 108], "900 K": [116, 331, 306, 134]}, "seebeck_coefficient_with_scattering_by_density_of_states_microvolt_per_K": {"300 K": [285, 113, 41, 2], "600 K": [11, 248, 104, 22], "900 K": [-170, -36, 159, 50]}, "seebeck_coefficient_by_axis_microvolt_per_K": {"a": {"300 K": [440, 269, 143, 72], "600 K": [373, 426, 253, 114], "900 K": [44, 290, 310, 140]}, "c": {"300 K": [493, 308, 145, 59], "600 K": [552, 429, 243, 94], "900 K": [403, 439, 298, 122]}}, "conductivity_over_relaxation_time_1e18_per_ohm_m_s": {"300 K": [0.1, 0.98, 8.4, 57], "600 K": [0.11, 0.73, 6.7, 49], "900 K": [0.59, 0.8, 5.3, 41]}, "conductivity_over_relaxation_time_by_axis_1e18_per_ohm_m_s": {"a": {"300 K": [0.11, 1.0, 8.2, 59], "600 K": [0.11, 0.74, 6.8, 51], "900 K": [0.7, 0.87, 5.4, 44]}, "c": {"300 K": [0.086, 0.88, 8.7, 55], "600 K": [0.091, 0.7, 6.6, 45], "900 K": [0.35, 0.66, 5.0, 37]}}, "undoped_seebeck_coefficient_microvolt_per_K": {"300 K": 13, "600 K": 92, "900 K": 80}, "undoped_seebeck_coefficient_with_scattering_by_density_of_states_microvolt_per_K": {"300 K": -333, "600 K": -236, "900 K": -178}, "undoped_seebeck_coefficient_by_axis_microvolt_per_K": {"a": {"300 K": -80, "600 K": 3, "900 K": 8}, "c": {"300 K": 392, "600 K": 432, "900 K": 389}}, "undoped_conductivity_over_relaxation_time_1e18_per_ohm_m_s": {"300 K": 0.00043, "600 K": 0.077, "900 K": 0.58}, "undoped_conductivity_over_relaxation_time_by_axis_1e18_per_ohm_m_s": {"a": {"300 K": 0.00052, "600 K": 0.091, "900 K": 0.71}, "c": {"300 K": 0.00025, "600 K": 0.048, "900 K": 0.33}}, "undoped_carriers_of_each_sign_per_cm3": {"300 K": 1900000000000000.0, "600 K": 5.3e+17, "900 K": 5.3e+18}, "fermi_level_below_the_valence_band_top_eV": {"300 K": [-0.04, 0.02, 0.1, 0.25], "600 K": [-0.19, -0.08, 0.05, 0.22], "900 K": [-0.25, -0.2, -0.03, 0.19]}, "conductivity_mass_in_electron_masses": {"300 K": [0.28, 0.29, 0.34, 0.49], "600 K": [0.39, 0.39, 0.42, 0.57], "900 K": [0.52, 0.52, 0.54, 0.68]}, "seebeck_mass_in_electron_masses": {"300 K": [0.74, 0.87, 1.2, 2.3], "600 K": [1.4, 1.4, 1.6, 2.0], "900 K": [1.6, 1.7, 1.7, 1.7]}, "highest_power_factor_over_relaxation_time_1e10_W_per_m_K2_s": {"300 K": 27, "600 K": 62, "900 K": 80}, "doping_at_that_power_factor_per_cm3": {"300 K": 8e+20, "600 K": 6e+20, "900 K": 6e+20}, "seebeck_coefficient_at_that_power_factor_microvolt_per_K": {"300 K": 75, "600 K": 139, "900 K": 171}, "with_a_coefficient_of_at_least_100_microvolt_per_K": {"highest_power_factor_over_relaxation_time_1e10_W_per_m_K2_s": {"300 K": 22}, "doping_at_that_power_factor_per_cm3": {"300 K": 3e+20}, "seebeck_coefficient_at_that_power_factor_microvolt_per_K": {"300 K": 101}}, "gap_of_these_bands_eV": 0.39}, "structure": {"cell": {"a": 4.061, "c": 16.313}, "sites": [["Bi", "2c", 0, 0, 0.3151], ["Ge", "2d", "1/3", "2/3", 0.0974], ["Se", "1a", 0, 0, 0], ["Se", "2d", "1/3", "2/3", 0.4128], ["Se", "2d", "1/3", "2/3", 0.8072]], "relaxed_in": "r²SCAN+rVV10", "starting_structure": "a calculated one, made by putting other elements into a structure from the Materials Project or the Crystallography Open Database and relaxing it with the learned potential PET-OMat"}, "ground_state": {"method": "r²SCAN+rVV10", "program": "dft", "energy_above_hull_meV_per_atom": 41, "magnetic_order": "none"}, "notes_on_the_results": {"notes": ["The bands are r²SCAN's, corrected by a fit to HSE06's own levels at 34 k-points. Near the edges the fit misses a point that is left out of it by about 4 meV, on average.", "The bands have a gap of 0.39 eV, against a gap of 0.25 eV in r²SCAN with spin–orbit coupling. HSE06 was made self-consistent on a thin k-mesh, which can widen a narrow gap by about 0.05 eV.", "The sums count the calculated bands' states within 1.2 eV of the band edges, with BoltzTraP2's limit on the Fermi function's argument (fd._FD_XMAX) set to 60. For the second set, our script finds the mean squared velocity at each energy in bins of 0.005 meV, on up to eight randomly shifted k-meshes.", "BoltzTraP2 interpolated the bands from 1,461 k-points that symmetry leaves distinct, and misses further points near the edges by about 1 meV. The crystal's lattice planes lie up to 16.3 Å apart, so each k-point near a band edge was put on a line of 16 across the zone, at right angles to those planes. As a check, the sums were repeated with lines of half as many, and with a Fourier series that is smoother from one line to the next, each time with other random shifts. That changes the given tables of Seebeck coefficients and conductivities by 1% or less, with a coefficient's size taken as at least 86 μV/K and at most 500.", "The undoped crystal's own electrons and holes change the coefficient by 10 μV/K or more up to 10¹⁸ per cm³ at 600 K and up to 10¹⁹ at 900 K, and the second set's often at heavier doping and lower temperature too. Those values hang on the gap, and on giving electrons and holes the same relaxation time.", "The undoped values hang on the gap, and the coefficient above all on the assumption that electrons and holes have the same relaxation time. At 300, 600 and 900 K the two sets disagree even in its sign, so the bands alone don't settle it. At 300 K they hold only for a perfect crystal, since a real one's defects can outnumber so few carriers.", "The highest power factor is sought among the dopings of 10¹⁷ to 10²¹ per cm³ that give the coefficient the carriers' own sign, and leave the Fermi level within 0.5 eV of the gap. At 300 K its coefficient is under 100 μV/K in size, so the carriers' own conduction of heat would leave a poor thermoelectric."]}, "run_times": {"this_property": ["r²SCAN single point, 2 runs (9 atoms): 10 s (72 k-points) and 11 s (225 k-points) on 4 vCPUs (AMD EPYC).", "r²SCAN single point with band energies (9 atoms, 144 k-points, bands at 95 k-points): 12 s on 16 vCPUs (AMD EPYC).", "r²SCAN single point with band energies, 2 runs (9 atoms, 144 k-points): 12 s (bands at 20 k-points) and 13 s (bands at 15 k-points) on 4 vCPUs (AMD EPYC).", "r²SCAN+SOC single point with band energies, 19 runs (9 atoms, 98 k-points): from 11 s (bands at 3 k-points) to 80 s (bands at 100 k-points) on 16 vCPUs, summing to 14 min.", "Gaussian-process model of a hybrid's correction to the bands, 3 runs: 1 s each on 4 vCPUs (AMD EPYC), summing to 3 s.", "HSE06+SOC single point with band energies, 2 runs (9 atoms, 16 k-points, light settings): 1.9 min (bands at 12 k-points) and 2.7 min (bands at 18 k-points) on 16 vCPUs (AMD EPYC).", "BoltzTraP2, band interpolation and Boltzmann transport, 3 runs (9 atoms, 7 bands): from 41 s (737 irreducible k-points) to 68 s (1,461 irreducible k-points) on 4 vCPUs (AMD EPYC), summing to 2.7 min.", "Together these used 5.3 vCPU-hours."]}}